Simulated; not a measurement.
{"series": "Core levels of the products of the adsorption of compounds of Al on bare W(110)", "what_changes": "the ligands", "about": "These values are gathered from the members' own records, and the series may have further members that aren't given here. A pair of members is compared in the methods that have both. The methods disagree on it if two put it in opposite orders, each by more than any stated margin, and it's otherwise too close to tell if one is within that margin. Signs are counted likewise. A percentage is null where the mean size is within the margin. Agreement between methods doesn't show that they're right.", "quantities": [{"quantity": "Al 2p3/2 binding energy from the Fermi level, in eV", "methods_and_checks": ["Plane-wave PAW DFT in VASP 6.6.1, as the difference of total energies with and without a core hole, corrected on a surface for the hole's periodic images. Each functional takes the same structure, which r²SCAN+rVV10 in our DFT code relaxed, mostly from a learned potential's proposal. Each element's binding energies are tied to one measured line, so the functionals' agreement on their size shows little, and it's their changes between members that test them. The runs have a frozen core, and on our test molecules r²SCAN's 2p shifts of Al, Si, P and S were on average 6 to 7% larger than all-electron PySCF's, by up to 0.6 eV, and some metals' were off by as large a share or more. A small shift whose initial- and final-state parts nearly cancel can be off by a larger one. A member with unlike atoms of an element gives the sort that its note names. Unless the quantity names an element, that atom can be of another element from one member to the next, as the one that binds comes first. Outside metals each face has its own zero, its vacuum level, so a change of binding energy between faces includes that of their potentials, and spectra wouldn't show it as it stands. Members can differ in their site and coverage, and their own records have the known errors."], "members": [{"member": "AlCl3", "note": "2p3/2 of Al in AlCl, bonded to Cl, and to 4 W of the surface; its sort is unchecked against measurements", "r²SCAN": 72.45, "RPBE": 72.52, "PBEsol": 72.56}, {"member": "AlMe2Cl", "note": "2p3/2 of Al in C2H6Al, bonded to 2 C, and to 4 W of the surface; its sort is unchecked against measurements", "r²SCAN": 72.23, "RPBE": 72.31, "PBEsol": 72.31}, {"member": "AlMe3", "note": "2p3/2 of Al in CH3Al, bonded to C, and to 4 W of the surface; its sort is unchecked against measurements", "r²SCAN": 71.83, "RPBE": 71.94, "PBEsol": 71.99}, {"member": "AlMe2(OiPr)", "note": "2p3/2 of Al in C4H10AlO, bonded to O and C, and to 2 W of the surface; its sort is unchecked against measurements", "r²SCAN": 72.58, "RPBE": 72.65, "PBEsol": 72.65}, {"member": "AlEt3", "note": "2p3/2 of Al in C2H5Al, bonded to C, and to 4 W of the surface; its sort is unchecked against measurements", "r²SCAN": 71.79, "RPBE": 71.9, "PBEsol": 71.95}], "agreement": {"margin": 0.1, "all methods": {"on_each_member's_sign": {"agree": 5, "disagree": 0}, "on_each_pair's_order": {"agree": 8, "disagree": 0, "too_close_to_tell": 2}}, "RPBE against r²SCAN": {"on_each_member's_sign": {"agree": 5, "disagree": 0}, "on_each_pair's_order": {"agree": 9, "disagree": 0, "too_close_to_tell": 1}, "mean_difference": 0.088, "mean_absolute_difference_as_percent_of_the_mean_size": 0.1, "mean_absolute_difference_in_changes_between_members_as_percent_of_their_mean_size": 5.5}, "PBEsol against r²SCAN": {"on_each_member's_sign": {"agree": 5, "disagree": 0}, "on_each_pair's_order": {"agree": 8, "disagree": 0, "too_close_to_tell": 2}, "mean_difference": 0.116, "mean_absolute_difference_as_percent_of_the_mean_size": 0.2, "mean_absolute_difference_in_changes_between_members_as_percent_of_their_mean_size": 11.8}}}, {"quantity": "shift of the named atom's line from the free molecule's, in eV", "methods_and_checks": ["Plane-wave PAW DFT in VASP 6.6.1, as the difference of total energies with and without a core hole, corrected on a surface for the hole's periodic images. Each functional takes the same structure, which r²SCAN+rVV10 in our DFT code relaxed, mostly from a learned potential's proposal. Each element's binding energies are tied to one measured line, so the functionals' agreement on their size shows little, and it's their changes between members that test them. The runs have a frozen core, and on our test molecules r²SCAN's 2p shifts of Al, Si, P and S were on average 6 to 7% larger than all-electron PySCF's, by up to 0.6 eV, and some metals' were off by as large a share or more. A small shift whose initial- and final-state parts nearly cancel can be off by a larger one. A member with unlike atoms of an element gives the sort that its note names. Unless the quantity names an element, that atom can be of another element from one member to the next, as the one that binds comes first. Outside metals each face has its own zero, its vacuum level, so a change of binding energy between faces includes that of their potentials, and spectra wouldn't show it as it stands. Members can differ in their site and coverage, and their own records have the known errors."], "members": [{"member": "AlCl3", "note": "2p3/2 of Al in AlCl, bonded to Cl, and to 4 W of the surface; counted from free AlCl3's Al bonded to 3 Cl; its sort is unchecked against measurements", "r²SCAN": -5.27, "RPBE": -5.19, "PBEsol": -4.93}, {"member": "AlMe2Cl", "note": "2p3/2 of Al in C2H6Al, bonded to 2 C, and to 4 W of the surface; counted from free AlMe2Cl's Al bonded to 2 C and Cl; its sort is unchecked against measurements", "r²SCAN": -3.3, "RPBE": -3.34, "PBEsol": -3.14}, {"member": "AlMe3", "note": "2p3/2 of Al in CH3Al, bonded to C, and to 4 W of the surface; counted from free AlMe3's Al bonded to 3 C; its sort is unchecked against measurements", "r²SCAN": -2.59, "RPBE": -2.66, "PBEsol": -2.41}, {"member": "AlMe2(OiPr)", "note": "2p3/2 of Al in C4H10AlO, bonded to O and C, and to 2 W of the surface; counted from free AlMe2(OiPr)'s Al bonded to O and 2 C; its sort is unchecked against measurements", "r²SCAN": -1.94, "RPBE": -2.01, "PBEsol": -1.81}, {"member": "AlEt3", "note": "2p3/2 of Al in C2H5Al, bonded to C, and to 4 W of the surface; counted from free AlEt3's Al bonded to 3 C; its sort is unchecked against measurements", "r²SCAN": -2.2, "RPBE": -2.27, "PBEsol": -2.01}], "agreement": {"margin": 0.1, "all methods": {"on_each_member's_sign": {"agree": 5, "disagree": 0}, "on_each_pair's_order": {"agree": 10, "disagree": 0}}, "RPBE against r²SCAN": {"on_each_member's_sign": {"agree": 5, "disagree": 0}, "on_each_pair's_order": {"agree": 10, "disagree": 0}, "mean_difference": -0.034, "mean_absolute_difference_as_percent_of_the_mean_size": 2.2, "mean_absolute_difference_in_changes_between_members_as_percent_of_their_mean_size": 4.3}, "PBEsol against r²SCAN": {"on_each_member's_sign": {"agree": 5, "disagree": 0}, "on_each_pair's_order": {"agree": 10, "disagree": 0}, "mean_difference": 0.2, "mean_absolute_difference_as_percent_of_the_mean_size": 6.5, "mean_absolute_difference_in_changes_between_members_as_percent_of_their_mean_size": 5.8}}}, {"quantity": "Cl 2p3/2 binding energy from the Fermi level, in eV", "methods_and_checks": ["Plane-wave PAW DFT in VASP 6.6.1, as the difference of total energies with and without a core hole, corrected on a surface for the hole's periodic images. Each functional takes the same structure, which r²SCAN+rVV10 in our DFT code relaxed, mostly from a learned potential's proposal. Each element's binding energies are tied to one measured line, so the functionals' agreement on their size shows little, and it's their changes between members that test them. The runs have a frozen core, and on our test molecules r²SCAN's 2p shifts of Al, Si, P and S were on average 6 to 7% larger than all-electron PySCF's, by up to 0.6 eV, and some metals' were off by as large a share or more. A small shift whose initial- and final-state parts nearly cancel can be off by a larger one. A member with unlike atoms of an element gives the sort that its note names. Unless the quantity names an element, that atom can be of another element from one member to the next, as the one that binds comes first. Outside metals each face has its own zero, its vacuum level, so a change of binding energy between faces includes that of their potentials, and spectra wouldn't show it as it stands. Members can differ in their site and coverage, and their own records have the known errors."], "members": [{"member": "AlCl3", "note": "2p3/2 of Cl, bonded to 3 W of the surface; its sort is unchecked against measurements", "r²SCAN": 199.61, "RPBE": 199.66, "PBEsol": 199.7}, {"member": "AlMe2Cl", "note": "2p3/2 of Cl, bonded to 3 W of the surface; its sort is unchecked against measurements", "r²SCAN": 199.65, "RPBE": 199.7, "PBEsol": 199.73}], "agreement": {"margin": 0.1, "all methods": {"on_each_member's_sign": {"agree": 2, "disagree": 0}, "on_each_pair's_order": {"agree": 0, "disagree": 0, "too_close_to_tell": 1}}, "RPBE against r²SCAN": {"on_each_member's_sign": {"agree": 2, "disagree": 0}, "on_each_pair's_order": {"agree": 0, "disagree": 0, "too_close_to_tell": 1}, "mean_difference": 0.05, "mean_absolute_difference_as_percent_of_the_mean_size": 0.0, "mean_absolute_difference_in_changes_between_members_as_percent_of_their_mean_size": null}, "PBEsol against r²SCAN": {"on_each_member's_sign": {"agree": 2, "disagree": 0}, "on_each_pair's_order": {"agree": 0, "disagree": 0, "too_close_to_tell": 1}, "mean_difference": 0.085, "mean_absolute_difference_as_percent_of_the_mean_size": 0.0, "mean_absolute_difference_in_changes_between_members_as_percent_of_their_mean_size": null}}}, {"quantity": "shift from the substrate's own line, of a surface atom that the species has changed, in eV", "methods_and_checks": ["Plane-wave PAW DFT in VASP 6.6.1, as the difference of total energies with and without a core hole, corrected on a surface for the hole's periodic images. Each functional takes the same structure, which r²SCAN+rVV10 in our DFT code relaxed, mostly from a learned potential's proposal. Each element's binding energies are tied to one measured line, so the functionals' agreement on their size shows little, and it's their changes between members that test them. The runs have a frozen core, and on our test molecules r²SCAN's 2p shifts of Al, Si, P and S were on average 6 to 7% larger than all-electron PySCF's, by up to 0.6 eV, and some metals' were off by as large a share or more. A small shift whose initial- and final-state parts nearly cancel can be off by a larger one. A member with unlike atoms of an element gives the sort that its note names. Unless the quantity names an element, that atom can be of another element from one member to the next, as the one that binds comes first. Outside metals each face has its own zero, its vacuum level, so a change of binding energy between faces includes that of their potentials, and spectra wouldn't show it as it stands. Members can differ in their site and coverage, and their own records have the known errors."], "members": [{"member": "AlCl3", "note": "4f7/2 of surface W bonded to 10 W, and to Cl of the species; its sort is unchecked against measurements", "r²SCAN": -0.15, "RPBE": -0.14, "PBEsol": -0.13}, {"member": "AlMe2Cl", "note": "4f7/2 of surface W bonded to 10 W, and to Cl and Al of the species; its sort is unchecked against measurements", "r²SCAN": -0.15, "RPBE": -0.13, "PBEsol": -0.12}, {"member": "AlMe3", "note": "4f7/2 of surface W bonded to 10 W, and to C of the species; its sort is unchecked against measurements", "r²SCAN": -0.18, "RPBE": -0.18, "PBEsol": -0.17}, {"member": "AlMe2(OiPr)", "note": "4f7/2 of surface W bonded to 10 W, and to O of the species; its sort is unchecked against measurements", "r²SCAN": 0.12, "RPBE": 0.11, "PBEsol": 0.12}, {"member": "AlEt3", "note": "4f7/2 of surface W bonded to H and 10 W, and to C of the species; its sort is unchecked against measurements", "r²SCAN": -0.13, "RPBE": -0.14, "PBEsol": -0.13}], "agreement": {"margin": 0.1, "all methods": {"on_each_member's_sign": {"agree": 5, "disagree": 0}, "on_each_pair's_order": {"agree": 4, "disagree": 0, "too_close_to_tell": 6}}, "RPBE against r²SCAN": {"on_each_member's_sign": {"agree": 5, "disagree": 0}, "on_each_pair's_order": {"agree": 4, "disagree": 0, "too_close_to_tell": 6}, "mean_difference": 0.002, "mean_absolute_difference_as_percent_of_the_mean_size": 6.8, "mean_absolute_difference_in_changes_between_members_as_percent_of_their_mean_size": 12.9}, "PBEsol against r²SCAN": {"on_each_member's_sign": {"agree": 5, "disagree": 0}, "on_each_pair's_order": {"agree": 4, "disagree": 0, "too_close_to_tell": 6}, "mean_difference": 0.012, "mean_absolute_difference_as_percent_of_the_mean_size": 8.2, "mean_absolute_difference_in_changes_between_members_as_percent_of_their_mean_size": 12.9}}}, {"quantity": "C 1s binding energy from the Fermi level, in eV", "methods_and_checks": ["Plane-wave PAW DFT in VASP 6.6.1, as the difference of total energies with and without a core hole, corrected on a surface for the hole's periodic images. Each functional takes the same structure, which r²SCAN+rVV10 in our DFT code relaxed, mostly from a learned potential's proposal. Each element's binding energies are tied to one measured line, so the functionals' agreement on their size shows little, and it's their changes between members that test them. The runs have a frozen core, and on our test molecules r²SCAN's 2p shifts of Al, Si, P and S were on average 6 to 7% larger than all-electron PySCF's, by up to 0.6 eV, and some metals' were off by as large a share or more. A small shift whose initial- and final-state parts nearly cancel can be off by a larger one. A member with unlike atoms of an element gives the sort that its note names. Unless the quantity names an element, that atom can be of another element from one member to the next, as the one that binds comes first. Outside metals each face has its own zero, its vacuum level, so a change of binding energy between faces includes that of their potentials, and spectra wouldn't show it as it stands. Members can differ in their site and coverage, and their own records have the known errors."], "members": [{"member": "AlMe2Cl", "note": "1s of C in C2H6Al, bonded to 3 H and Al, and to W of the surface; its sort is unchecked against measurements", "r²SCAN": 283.37, "RPBE": 283.46, "PBEsol": 283.5}, {"member": "AlMe3", "note": "1s of C in CH3, bonded to 3 H, and to 3 W of the surface; its sort is unchecked against measurements", "r²SCAN": 284.35, "RPBE": 284.42, "PBEsol": 284.47}, {"member": "AlMe2(OiPr)", "note": "1s of C in CH3, bonded to 3 H, and to 3 W of the surface; its sort is unchecked against measurements", "r²SCAN": 284.4, "RPBE": 284.46, "PBEsol": 284.51}, {"member": "AlEt3", "note": "1s of C in C2H5, bonded to 2 H and C, and to 3 W of the surface; its sort is unchecked against measurements", "r²SCAN": 284.98, "RPBE": 285.0, "PBEsol": 285.09}], "agreement": {"margin": 0.1, "all methods": {"on_each_member's_sign": {"agree": 4, "disagree": 0}, "on_each_pair's_order": {"agree": 5, "disagree": 0, "too_close_to_tell": 1}}, "RPBE against r²SCAN": {"on_each_member's_sign": {"agree": 4, "disagree": 0}, "on_each_pair's_order": {"agree": 5, "disagree": 0, "too_close_to_tell": 1}, "mean_difference": 0.06, "mean_absolute_difference_as_percent_of_the_mean_size": 0.0, "mean_absolute_difference_in_changes_between_members_as_percent_of_their_mean_size": 4.5}, "PBEsol against r²SCAN": {"on_each_member's_sign": {"agree": 4, "disagree": 0}, "on_each_pair's_order": {"agree": 5, "disagree": 0, "too_close_to_tell": 1}, "mean_difference": 0.117, "mean_absolute_difference_as_percent_of_the_mean_size": 0.0, "mean_absolute_difference_in_changes_between_members_as_percent_of_their_mean_size": 1.4}}}]}